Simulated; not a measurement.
{"formula": "KLiTmF5", "space_group": "P2_1/c", "property": "band gap", "method": {"name": "HSE06, without phonons or spin–orbit coupling", "program": "our DFT code"}, "notes": ["Real 4f levels can lie within the gap, and absorb light below it.", "Coordinates of k are in the reciprocal axes of the conventional cell.", "The remaining notes are on the crystal's structure and ground state.", "Tm is calculated as trivalent, with its 4f electrons held in the core, so their moment and levels are left out. Its PAW file is pslibrary's, regenerated with an added f projector that was set by agreement with VASP.", "Tm's empty 4f level may really lie below the conduction band, and narrow the gap."], "values": {"band_gap_eV": 9.57, "gap_type": "indirect, but nearly direct", "valence_top_at": "zone-boundary point k = (0.5, 0.5, −0.5)", "conduction_bottom_at": "Γ", "least_direct_gap_eV": 9.59, "least_direct_gap_at": "Γ"}, "structure": {"cell": {"a": 6.343, "b": 11.642, "c": 6.183, "beta": 113.72}, "sites": [["K", "4e", 0.0541, 0.1509, 0.0408], ["Li", "4e", 0.4395, 0.7462, 0.5393], ["Tm", "4e", 0.3177, 0.5023, 0.1804], ["F", "4e", 0.0448, 0.5098, 0.8272], ["F", "4e", 0.2744, 0.6928, 0.2225], ["F", "4e", 0.2912, 0.1733, 0.7783], ["F", "4e", 0.3349, 0.5298, 0.5488], ["F", "4e", 0.4644, 0.1041, 0.4652]], "relaxed_in": "r²SCAN", "starting_structure": "a calculated one from the Materials Project"}, "ground_state": {"method": "r²SCAN", "program": "our DFT code", "energy_above_hull_meV_per_atom": 0, "band_gap_eV": 8.19, "magnetic_order_without_4f_moments": "none"}, "notes_on_the_results": {"on_the_method": {"known_error": "In our tests on 19 halides to which it gave over 6 eV, HSE06 was 2 eV narrower than the measured gap on average."}}, "run_times": {"this_property": ["Our DFT code, HSE06 single point with band energies (32 atoms, 18 k-points, bands at 7 k-points): 5.2 min on 16 vCPUs (AMD EPYC)."]}}